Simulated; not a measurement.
{"formula": "Cs2LiGdAt6", "space_group": "Fm-3m", "property": "electric field gradients and quadrupole couplings", "method": {"name": "r²SCAN+rVV10", "program": "dft", "known_error": "In our tests on 74 crystals, none a known magnet or with a U, 83 quadrupole couplings lay typically 10% from the measured ones, but small ones can be far off, and in four salts with nearly degenerate d orbitals Fe's Mössbauer splittings were mostly 1.6 to 3 times too large."}, "notes": ["The gradients are for atoms at rest. Vzz is the tensor's principal value of largest size.", "Spin–orbit coupling is left out, which can move the gradients at and beside Gd and At. In our tests it moved some heavy elements' by next to nothing, and Bi's in Bi₂Se₃ by over half.", "We haven't compared a gradient at At with measurement, so the known error doesn't cover it.", "The gradients are those of the magnetic state, whose order, uneven filling of the orbitals or slight distortion can give a site a gradient or an asymmetry that the structure's symmetry forbids. Where it makes a site's atoms differ, the largest is given.", "The remaining notes are on the crystal's structure and ground state.", "Nearly all the compounds of At from which the hull is built are copies of like elements' compounds, so a missing competing phase is likelier than usual.", "Spin–orbit coupling, left out unless a result names it, is strong in At. In our r²SCAN tests it raised four astatides' formation energies by 0.2 eV per At atom, lowered KAtF₄'s by as much, and narrowed the astatides' gaps by up to 0.9 eV.", "The gap in r²SCAN+rVV10 is typically 20 to 30% too narrow, by our tests.", "With spin–orbit coupling a gap in r²SCAN+rVV10 is usually too narrow, so it needn't be nearer the real one than the gap without.", "r²SCAN+rVV10 can choose the wrong magnetic order, or give one to a crystal that really has none."], "caution": "The crystal's structure or ground state is in some doubt; see the notes after the results.", "structure": {"cell": {"a": 12.229}, "sites": [["Cs", "8c", 0.25, 0.25, 0.25], ["Li", "4a", 0, 0, 0], ["Gd", "4b", 0.5, 0.5, 0.5], ["At", "24e", 0.2459, 0, 0]], "relaxed_in": "r²SCAN+rVV10", "starting_structure": "a guess, made by putting other elements into another crystal's structure, with its cell estimated from like compounds, by learned potentials and a fit to DFT's volumes"}, "values": {"sites": {"Cs": {"Vzz_1e21_V_per_m2": 0.0}, "Li": {"Vzz_1e21_V_per_m2": 0.0}, "Gd": {"Vzz_1e21_V_per_m2": 0.0}, "At": {"Vzz_1e21_V_per_m2": 32.8, "asymmetry": 0.0, "Vzz_axis": "along ⟨100⟩ (along its bonds to Gd and Li)"}}}, "ground_state": {"method": "r²SCAN+rVV10", "program": "dft", "energy_above_hull_meV_per_atom": 11, "magnetic_order": "antiferromagnetic", "kind_of_order_is_decided_in_this_method": false}, "notes_on_the_results": {"notes": ["Among the atoms of At, Vzz lies along 3 different directions.", "By Löwdin's projections, At's p orbital along the axis of Vzz holds 1.73 electrons, and the two across it 1.83 each on average. These counts move charge from anions to cations, so they compare only between sites with like neighbours, and to about 0.03 electron. In our tests an imbalance of under 0.2 electron followed the gradient poorly.", "The remaining notes are on the crystal's structure and ground state.", "The magnetic order is undecided, since the lowest states are too close to rank with confidence. The spins lie 8.6 Å or more apart and hardly couple, so they would be paramagnetic at all but the lowest temperatures.", "The ground state's band edges weren't searched for again with spin–orbit coupling, so its gap with that may be too wide."]}, "run_times": {"this_property": ["r²SCAN+rVV10 single point with electric field gradients (20 atoms, 54 k-points, spin-polarised): 62 s on 16 vCPUs (Intel Xeon).", "r²SCAN+rVV10 single point (20 atoms, 54 k-points, spin-polarised): 85 s on 16 vCPUs (Intel Xeon).", "Together these used 39 vCPU-minutes."]}}